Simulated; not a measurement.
{"formula": "Mg(VO)2(PO4)2", "space_group": "C2", "property": "magnetic ground state among collinear orders", "method": {"name": "r²SCAN+U (U = 1 eV on V)", "program": "dft", "known_error": "On oxides and halides with a U in our tests, it told rightly whether a magnet has a net moment or is an antiferromagnet in 158 of 184, missed measured ordered moments by 0.3 μB on average, and gave an order to 10 of 11 that really have none. Its competing phases and elements may have used any of our builds. Put on one zero, their energies agreed within 0.13 meV per atom in nine of ten, but about one magnetic run in fifty ended in another state."}, "notes": ["The moments are spins alone, and a site's is that within a sphere whose radius is about 0.4 of its atom's shortest bond.", "A label such as O1 counts that element's sites, in the structure's order.", "A U can give moments to a compound with one d electron that really has none, as it does the metal SrVO₃, and VO₂, whose ions really pair."], "caution": "Some of these results are doubtful; see the notes after them.", "values": {"magnetic_order": "ferromagnetic", "kind_of_order_is_decided_in_this_method": false, "net_moment_μB_per_formula_unit": 2.0, "magnetisation_T": 0.13, "site_moments_μB": {"V": 0.7, "O1": -0.1}, "list_of_orders": [{"order": "parallel spins", "energy_meV_per_magnetic_atom": 0}, {"order": "spins opposed in none of the V–V pairs at 4.42 Å, none at 4.60 Å and all at 4.83 Å", "energy_meV_per_magnetic_atom": 0.1}, {"order": "spins opposed in none of the V–V pairs at 4.42 Å, all at 4.60 Å and all at 4.83 Å", "energy_meV_per_magnetic_atom": 0.1}, {"order": "spins opposed in none of the V–V pairs at 4.42 Å, all at 4.60 Å and none at 4.83 Å", "energy_meV_per_magnetic_atom": 0.2}, {"order": "spins opposed in all of the V–V pairs at 4.42 Å, none at 4.60 Å and none at 4.83 Å", "energy_meV_per_magnetic_atom": 0.6}]}, "structure": {"cell": {"a": 9.454, "b": 6.238, "c": 6.298, "beta": 94.77}, "sites": [["Mg", "2a", 0, 0, 0], ["V", "4c", 0.2053, 0.7118, 0.7548], ["P", "4c", 0.2445, 0.224, 0.7465], ["O", "4c", 0.1266, 0.1958, 0.1913], ["O", "4c", 0.1438, 0.7368, 0.0571], ["O", "4c", 0.1455, 0.4172, 0.7476], ["O", "4c", 0.15, 0.0219, 0.7655], ["O", "4c", 0.1704, 0.7151, 0.4477]], "relaxed_in": "r²SCAN+U (U = 1 eV on V)", "starting_structure": "a calculated one from the Materials Project"}, "ground_state": {"method": "r²SCAN+U", "program": "dft", "energy_above_hull_meV_per_atom": 60}, "notes_on_the_results": {"notes": ["By their coarse meshes of k-points, the list's energies can be several meV off.", "The lowest orders that were compared lie within 1 meV per magnetic atom of each other, so in this method the crystal would order only below about 10 K, if at all, unless other pairs of spins couple more strongly.", "The crystal lies 60 meV per atom above another structure of this formula, one built by analogy with a form of NiV₂P₂O₁₀, in space group P2_1/c.", "The magnetic order is undecided, since the lowest states are too close to rank with confidence. One of them has opposed spins and no net moment, and the values are for another.", "This is the lowest state found from ten collinear starts. The list's distances and energies, per V, are from rougher runs with fewer k-points, on the structure relaxed from parallel spins. With the full k-points, and relaxed only where that promised a gain, the best other state lies 0.1 meV per V higher. The gap depends on the order: in r²SCAN+U and on the same k-points, another state, with opposed spins and no net moment, has a gap that is 0.07 eV wider. In the rougher runs, an opposed order at +0.2 meV per V has a gap in r²SCAN+U that is 0.23 eV wider than parallel spins'. The list leaves out further states, from +0.3 up.", "The electrons with a U may settle in several states, and this is the lowest that a search found in this cell."]}}